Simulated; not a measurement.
{"formula": "HoAl3(BO3)4", "space_group": "R32", "property": "point defect", "of": {"defect": "B on Al's site"}, "method": {"name": "r²SCAN supercell at one k-point, searched from several starting structures in PBEsol, corrected for its size, and set against HSE06's band edges", "program": "VASP 6.6.1, with our DFT code for the band edges and the permittivity, and pydefect 0.10.1 for the correction"}, "notes": ["Charges from +4 to −2 were calculated, in a supercell of 120 atoms whose images lie 11.0 Å apart. There, at one mean-value k-point, away from Γ, VASP relaxed 25 defect structures with PBEsol, and then, with r²SCAN, the best at each charge that the defect held. A relaxation stops, often at its first step in the second functional, once it is predicted to gain under 4 meV more in the first or 8 meV in the second, and that gain is counted. One that runs out of steps may have up to 50 meV left. The size correction (after Kumagai and Oba) uses a static permittivity of 9.7 to 11.0 by axis.", "Aligned by the mean electrostatic potential, HSE06's valence-band top lies 0.92 eV below r²SCAN's, and its conduction-band bottom 0.28 eV above r²SCAN's, whose gap is 6.32 eV with the supercell's settings. The 4f electrons of Ho are held in the core, so any band edge, level or trapping that they would bring is left out. Unless it is said below, a deep level stays put while those edges move, so its depth changes by that edge's shift.", "The remaining notes are on the crystal's structure and ground state.", "Ho is calculated as trivalent, with its 4f electrons held in the core, so their moment and levels are left out. Its PAW file is pslibrary's, regenerated with an added f projector that was set by agreement with VASP.", "The gap in r²SCAN is usually too narrow, but the 4f levels that are left out, above all Pr's and Tb's, can really lie inside a wide gap, and make the real one narrower still."], "caution": "Some of these results are doubtful; see the notes after them.", "values": {"host_band_gap_eV": 7.53, "stable_charges": [0, -2], "further_charges_may_be_stable": true, "transition_levels": [{"charges": "0/-2", "above_valence_band_eV": 6.01, "below_conduction_band_eV": 1.52}], "formation_energy_with_fermi_level_at_valence_band_top_eV": {"0": 2.85, "-1": 9.3, "-2": 14.87}, "formation_energy_with_fermi_level_in_mid_gap_eV": 2.85, "growth_for_these_energies": {"favours_the_defect": "most", "chemical_potentials_from_elements_at_0_K_eV": {"B": -0.19, "Al": -2.25}, "in_equilibrium_with": ["solid HoB₃O₆ from the Materials Project", "solid Al₄B₆O₁₅ from the Materials Project"]}, "opposite_growth": {"chemical_potentials_from_elements_at_0_K_eV": {"B": -0.16, "Al": -1.8}, "in_equilibrium_with": ["solid HoBO₃ from the Materials Project", "solid Al₅O₆(BO₃) from the Materials Project"], "adds_to_formation_energy_eV": 0.42}, "capture_of_a_carrier": {"charge_before": -2, "captures": "hole", "zero_phonon_line_eV": 5.56, "relaxation_energy_eV": 2.42, "mean_phonon_energy_meV": null, "huang_rhys_factor": null, "classical_barrier_to_nonradiative_capture_eV": null, "emission_peak_if_radiative_eV": 3.14, "emission_width_at_300_K_eV": 1.15}}, "structure": {"cell": {"a": 9.276, "c": 7.208}, "sites": [["Ho", "3a", 0, 0, 0], ["Al", "9d", 0.5556, 0, 0], ["B", "3b", 0, 0, 0.5], ["B", "9e", 0.4433, 0, 0.5], ["O", "9e", 0.5916, 0, 0.5], ["O", "9e", 0.8512, 0, 0.5], ["O", "18f", 0.033, 0.2164, 0.1872]], "relaxed_in": "r²SCAN", "starting_structure": "a measured one from the Crystallography Open Database"}, "ground_state": {"method": "r²SCAN", "program": "our DFT code", "energy_above_hull_meV_per_atom": 0, "magnetic_order_without_4f_moments": "none"}, "notes_on_the_results": {"notes": ["The level (0/−2) takes more than one electron at once (negative U), and there the charge −1 lies 0.44 eV higher.", "At a charge of 0, it has 3 O at 1.38 to 1.41 Å, where Al had 6 O at 1.86 to 1.93 Å (of which 3 O are now 2.62 to 2.93 Å away), and lies 1.0 Å off the site. At a charge of +1, with one unpaired electron and 58% of the atoms' spin on one O, it has 3 O at 1.39 Å, where Al had 6 O at 1.86 to 1.93 Å (of which 3 O are now 2.62 to 3.07 Å away), and lies 1.0 Å off the site. At a charge of +2, it has 4 O at 1.45 to 1.52 Å, where Al had 6 O at 1.86 to 1.93 Å (of which 2 O are now 2.40 to 2.89 Å away), and lies 0.7 Å off the site, and one O atom has moved 1.3 Å towards the defect's site, and two O have formed a bond of 1.46 Å. At a charge of −2, it has 3 O at 1.45 to 1.55 Å and 1 B at 1.75 Å, where Al had 6 O at 1.86 to 1.93 Å (of which 3 O are now 3.04 to 3.18 Å away), and lies 1.3 Å off the site. At a charge of +3, with one unpaired electron and 57% of the atoms' spin on one O, it has 4 O at 1.45 to 1.53 Å, where Al had 6 O at 1.86 to 1.93 Å (of which 2 O are now 2.42 to 2.87 Å away), and lies 0.8 Å off the site, and one O atom has moved 1.3 Å towards the defect's site, and two O have formed a bond of 1.46 Å.", "At a charge of −2 the defect can capture a hole from the valence-band top, which frees 5.56 eV. The atoms then rearrange, by 8.8 amu^½ Å in mass-weighted distance, and give 2.42 eV to phonons, so the emission peaks at 3.14 eV. Of that relaxation, 0.44 eV is the correction for the cell's size, mostly for the ions' polarisation beyond it. The motion and its forces are only those within the cell. An atom moves by 1.5 Å or more, so that distance is too long if a like site lies nearer. By the forces that set off that motion, the phonons' mean energy is 93 meV, and so the Huang–Rhys factor is 26. That makes the band 1.12 eV wide at half its height in the cold, and 1.15 eV at 300 K. The two states' parabolas cross 1.0 eV up, which is the classical barrier to capture without light. Any error in HSE06's gap passes into these energies. This capture is at the level (−1/−2), 5.56 eV above the valence-band top and 1.96 eV below the conduction-band bottom. That isn't among the levels above, since the state at a charge of −1 misses being stable by 0.44 eV where it comes nearest. In that state, with one unpaired electron and 74% of the atoms' spin on one B, it has 3 O at 1.48 to 1.53 Å, where Al had 6 O at 1.86 to 1.93 Å (of which 3 O are now 2.49 to 2.76 Å away), and lies 0.7 Å off the site. One pair of parabolas doesn't describe so long a move, so the phonons' energy, the Huang–Rhys factor and the barrier can't be trusted. The hole is taken from its band's edge, though by this method it first traps itself in this crystal, by 1.00 eV, which would lower the zero-phonon line by as much. In our tests in GaN, this method's emission peaks were 0.15 to 0.9 eV too low.", "At a charge of +1, but for the move of the valence-band top to HSE06's, holes are bound hardly more deeply than in the perfect crystal, if at all, and may lie on the host. So that charge isn't counted. Whether a charge more positive than 0 is stable isn't known, since that turns on an energy that this method can't give.", "These numbers aren't settled, and are only for information. With the Fermi level at the valence-band top, the formation energy came out at 1.78 eV at a charge of +4, −0.20 eV at +3, 0.65 eV at +2 and 1.53 eV at +1. Counted from the valence-band top, the runs put the level (+3/+2) at 0.85 eV, the level (+2/+1) at 0.89 eV and the level (+1/0) at 1.32 eV.", "O₂ is taken as no richer than at 1000 K and 1 bar, and all else is at 0 K. With the Fermi level less than 0.09 eV below the conduction-band bottom its energy is below zero, so it would form until it had pushed the Fermi level back.", "By this method, but for the move of the conduction-band bottom to HSE06's, the last electron at a charge of −2 is bound hardly more deeply, if at all, than one that traps itself in the perfect crystal, which gains 1.22 eV with its self-interaction avoided. So it may belong or pass to the host, and that charge may not be stable. An electron that might trap itself beside it wasn't sought. This B has no valence electron left to give once the defect's charge is 0, so at +2 the further holes are on the host's atoms. Only the nearest neighbours are listed, so longer bonds may be left out. HSE06 often makes so wide a gap too narrow, by a few tenths of an eV or, in the widest, by over 2 eV, so levels may lie further from one edge or both than is given, and one just inside the true gap may be missed. The edges' error also passes into the formation energies of charged states, and of those with a shallow or localised carrier."], "on_the_method": {"known_error": "This sort of defect wasn't checked systematically, but donors' levels deeper than 0.1 eV were 0.4 eV from measured ones on average, and anion vacancies' 0.6 eV; formation energies were 0.5 eV off for Schottky and Frenkel pairs, nearly all in halides, and a like calculation of neutral oxygen vacancies was 0.8 eV off."}}, "run_times": {"this_property": ["Our DFT code, r²SCAN single point (20 atoms, 4×4×4 k-mesh): 17 s on 4 vCPUs (Intel Xeon).", "Our DFT code, HSE06 single point with band energies (20 atoms, 28 k-points, bands at 4 k-points): 47 s on 16 vCPUs (Intel Xeon).", "Our DFT code, r²SCAN single point with band energies (20 atoms, 100 k-points, bands at 4 k-points): 16 s on 4 vCPUs (Intel Xeon).", "Our DFT code, r²SCAN DFPT Γ-point phonons, permittivity and Born charges with their ground state (20 atoms, 4×4×4 k-mesh): 4.5 min on 16 vCPUs (AMD EPYC).", "pydefect, finite-size charge corrections, 30 runs: 2 to 4 s each on 4 vCPUs, summing to 72 s.", "Its runs, timed or not, include those on the perfect crystal, and any on an element, but not those behind its hull of competing phases."]}}